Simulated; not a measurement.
{"formula": "BeInPO4", "space_group": "Pna2_1", "property": "electric field gradients and quadrupole couplings", "method": {"name": "r²SCAN", "program": "dft", "known_error": "In our tests on 74 crystals, 83 quadrupole couplings of various elements lay typically 10% from the measured ones, and within 25% four times in five, though small ones can be far off."}, "notes": ["The gradients are for atoms at rest. Vzz is the tensor's principal value of largest size. A coupling is the size of eQVzz/h, for the isotope's tabulated quadrupole moment Q (Stone, IAEA, INDC(NDS)-0833, 2021). A site's number counts its element's sites in the structure's order.", "Spin–orbit coupling is left out, which can move the gradients at and beside In. In our tests it moved some heavy elements' by next to nothing, and Bi's in Bi₂Se₃ by over half.", "The remaining notes are on the crystal's structure and ground state.", "The gap in r²SCAN is typically 20 to 30% too narrow, by our tests."], "values": {"sites": {"Be": {"Vzz_1e21_V_per_m2": -0.082, "asymmetry": 0.59, "isotope": "9Be", "quadrupole_coupling_size_MHz": 0.105, "highest_NQR_line_MHz": 0.055}, "In": {"Vzz_1e21_V_per_m2": -7.76, "asymmetry": 0.62, "Vzz_axis": "at 17° to its shortest bond (to O)", "isotope": "115In", "quadrupole_coupling_size_MHz": 145, "highest_NQR_line_MHz": 23.4}, "P": {"Vzz_1e21_V_per_m2": -0.53, "asymmetry": 0.6}, "O1": {"Vzz_1e21_V_per_m2": 9.29, "asymmetry": 0.24, "isotope": "17O", "quadrupole_coupling_size_MHz": 5.75, "highest_NQR_line_MHz": 1.71}, "O2": {"Vzz_1e21_V_per_m2": 9.14, "asymmetry": 0.34, "isotope": "17O", "quadrupole_coupling_size_MHz": 5.66, "highest_NQR_line_MHz": 1.66}, "O3": {"Vzz_1e21_V_per_m2": 9.47, "asymmetry": 0.29, "isotope": "17O", "quadrupole_coupling_size_MHz": 5.86, "highest_NQR_line_MHz": 1.73}, "O4": {"Vzz_1e21_V_per_m2": 9.63, "asymmetry": 0.46, "isotope": "17O", "quadrupole_coupling_size_MHz": 5.96, "highest_NQR_line_MHz": 1.72}}}, "structure": {"cell": {"a": 9.516, "b": 7.904, "c": 4.762}, "sites": [["Be", "4a", 0.1438, 0.1156, 0], ["In", "4a", 0.0565, 0.3644, 0.4792], ["P", "4a", 0.165, 0.9156, 0.5029], ["O", "4a", 0.0198, 0.8363, 0.5511], ["O", "4a", 0.1785, 0.0804, 0.6742], ["O", "4a", 0.1894, 0.9552, 0.1909], ["O", "4a", 0.2225, 0.2895, 0.1038]], "relaxed_in": "r²SCAN", "starting_structure": "a guess, made by putting other elements into another crystal's structure, and relaxing or resizing it with learned potentials"}, "ground_state": {"method": "r²SCAN", "program": "dft", "energy_above_hull_meV_per_atom": 0, "magnetic_order": "none"}, "notes_on_the_results": {"notes": ["By Löwdin's projections, In's p orbital along the axis of Vzz holds 0.33 electrons, and the two across it 0.23 each on average. These counts move charge from anions to cations, so they compare only between sites with like neighbours, and to about 0.03 electron. In our tests an imbalance of under 0.2 electron followed the gradient poorly."]}, "run_times": {"this_property": ["r²SCAN single point with electric field gradients (28 atoms, 108 k-points): 14 s on 16 vCPUs (Intel Xeon).", "r²SCAN single point (28 atoms, 108 k-points): 10 s on 16 vCPUs (AMD EPYC).", "Together these used 6.4 vCPU-minutes."]}}